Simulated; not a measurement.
{"series": "Exchange of Cp in PdCp(allyl) with a co-reactant, in the gas", "what_changes": "the co-reactant", "about": "These values are gathered from the members' own records, and the series may have further members that aren't given here. A pair of members is compared in the methods that have both. The methods disagree on it if two put it in opposite orders, each by more than any stated margin, and it's otherwise too close to tell if one is within that margin. Signs are counted likewise. A percentage is null where the mean size is within the margin. Agreement between methods doesn't show that they're right.", "quantities": [{"quantity": "the reaction's enthalpy at 298 K, in kJ/mol", "methods_and_checks": ["Single points, in Gaussian bases, on PBE0-D3(BJ) structures, with shared vibrational and spin–orbit terms. CCSD(T) is in a triple-zeta basis, with MP2's correction to quadruple zeta. A member may never have been made. The check that follows covers only the members that are marked as within it. On 30 measured exchange enthalpies (nearly all the mean, per ligand, of replacing all of a centre's halides, methyls or hydrides with HF or water), ωB97M-V is off by a mean of 5 kJ/mol (11%), and passes the marks that were set beforehand."], "members": [{"member": "H2, which leaves H on the centre and gives H–Cp", "ωB97M-V": 127.3, "PBE0-D3(BJ)": 128.4, "r²SCAN-D4": 139.1, "ωB97M(2)": 157.6, "CCSD(T)": 146.0}, {"member": "HF, which leaves F on the centre and gives H–Cp", "ωB97M-V": 102.5, "PBE0-D3(BJ)": 106.3, "r²SCAN-D4": 95.6, "ωB97M(2)": 121.5, "CCSD(T)": 117.6}, {"member": "NH3, which leaves NH2 on the centre and gives H–Cp", "ωB97M-V": 138.5, "PBE0-D3(BJ)": 131.4, "r²SCAN-D4": 124.3, "ωB97M(2)": 147.4, "CCSD(T)": 136.0}, {"member": "H2O, which leaves OH on the centre and gives H–Cp", "ωB97M-V": 135.1, "PBE0-D3(BJ)": 133.0, "r²SCAN-D4": 122.1, "ωB97M(2)": 146.2, "CCSD(T)": 138.6}], "agreement": {"margin": 4.0, "all methods": {"on_each_member's_sign": {"agree": 4, "disagree": 0}, "on_each_pair's_order": {"agree": 3, "disagree": 2, "too_close_to_tell": 1}}, "PBE0-D3(BJ) against ωB97M-V": {"on_each_member's_sign": {"agree": 4, "disagree": 0}, "on_each_pair's_order": {"agree": 4, "disagree": 0, "too_close_to_tell": 2}, "mean_difference": -1.07, "mean_absolute_difference_as_percent_of_the_mean_size": 2.8, "mean_absolute_difference_in_changes_between_members_as_percent_of_their_mean_size": 31.0}, "r²SCAN-D4 against ωB97M-V": {"on_each_member's_sign": {"agree": 4, "disagree": 0}, "on_each_pair's_order": {"agree": 3, "disagree": 2, "too_close_to_tell": 1}, "mean_difference": -5.58, "mean_absolute_difference_as_percent_of_the_mean_size": 9.1, "mean_absolute_difference_in_changes_between_members_as_percent_of_their_mean_size": 72.6}, "ωB97M(2) against ωB97M-V": {"on_each_member's_sign": {"agree": 4, "disagree": 0}, "on_each_pair's_order": {"agree": 3, "disagree": 2, "too_close_to_tell": 1}, "mean_difference": 17.3, "mean_absolute_difference_as_percent_of_the_mean_size": 13.8, "mean_absolute_difference_in_changes_between_members_as_percent_of_their_mean_size": 62.3}, "CCSD(T) against ωB97M-V": {"on_each_member's_sign": {"agree": 4, "disagree": 0}, "on_each_pair's_order": {"agree": 3, "disagree": 2, "too_close_to_tell": 1}, "mean_difference": 8.7, "mean_absolute_difference_as_percent_of_the_mean_size": 7.9, "mean_absolute_difference_in_changes_between_members_as_percent_of_their_mean_size": 64.9}}}, {"quantity": "the saddle point's enthalpy over the separate reactants at 298 K, in kJ/mol", "methods_and_checks": ["Single points, in Gaussian bases, on PBE0-D3(BJ) structures, with shared vibrational and spin–orbit terms. CCSD(T) is in a triple-zeta basis, with MP2's correction to quadruple zeta. A member may never have been made. The check that follows covers only the members that are marked as within it. A check on 9 measured activation energies (of β-hydride elimination from alkyls of B, Al and Ga, and of the decay of SiH4, Si2H6 and GeH4) missed its marks, as only 5 gave a saddle in PBE0. With ωB97M-V added for such saddles, 9 of the same cases give one, and ωB97M-V is off by a mean of 10 kJ/mol (6.3%), and most on Si2H6, whose saddle lies under its products. Its changes between like molecules are 83% off, and too few are clear for a verdict. Any complex of the two reactants isn't calculated here. Where a Lewis acid meets a base such as NH3 or H2O, the barrier from their complex can be higher by 100 kJ/mol or more."], "members": [{"member": "H2, which leaves H on the centre and gives H–Cp", "note": "In enthalpy the saddle lies below the separate products, so parting those takes more than this barrier. Oxidative addition followed by reductive elimination, a common path on a centre with d electrons to spare, wasn't searched.", "ωB97M-V": 106.5, "PBE0-D3(BJ)": 83.6, "r²SCAN-D4": 82.0, "ωB97M(2)": 116.3, "CCSD(T)": 112.9}, {"member": "HF, which leaves F on the centre and gives H–Cp", "note": "In enthalpy the saddle lies below the separate products, so parting those takes more than this barrier.", "ωB97M-V": 40.2, "PBE0-D3(BJ)": 33.0, "r²SCAN-D4": 15.4, "ωB97M(2)": 54.9, "CCSD(T)": 57.6}, {"member": "NH3, which leaves NH2 on the centre and gives H–Cp", "note": "In enthalpy the saddle lies below the separate products, so parting those takes more than this barrier.", "ωB97M-V": 88.9, "PBE0-D3(BJ)": 73.5, "r²SCAN-D4": 64.1, "ωB97M(2)": 94.4, "CCSD(T)": 90.0}, {"member": "H2O, which leaves OH on the centre and gives H–Cp", "note": "In enthalpy the saddle lies below the separate products, so parting those takes more than this barrier.", "ωB97M-V": 71.7, "PBE0-D3(BJ)": 60.6, "r²SCAN-D4": 45.1, "ωB97M(2)": 79.1, "CCSD(T)": 79.0}], "agreement": {"margin": 4.0, "all methods": {"on_each_member's_sign": {"agree": 4, "disagree": 0}, "on_each_pair's_order": {"agree": 6, "disagree": 0}}, "PBE0-D3(BJ) against ωB97M-V": {"on_each_member's_sign": {"agree": 4, "disagree": 0}, "on_each_pair's_order": {"agree": 6, "disagree": 0}, "mean_difference": -14.2, "mean_absolute_difference_as_percent_of_the_mean_size": 18.4, "mean_absolute_difference_in_changes_between_members_as_percent_of_their_mean_size": 23.8}, "r²SCAN-D4 against ωB97M-V": {"on_each_member's_sign": {"agree": 4, "disagree": 0}, "on_each_pair's_order": {"agree": 6, "disagree": 0}, "mean_difference": -25.2, "mean_absolute_difference_as_percent_of_the_mean_size": 32.8, "mean_absolute_difference_in_changes_between_members_as_percent_of_their_mean_size": 2.9}, "ωB97M(2) against ωB97M-V": {"on_each_member's_sign": {"agree": 4, "disagree": 0}, "on_each_pair's_order": {"agree": 6, "disagree": 0}, "mean_difference": 9.35, "mean_absolute_difference_as_percent_of_the_mean_size": 12.2, "mean_absolute_difference_in_changes_between_members_as_percent_of_their_mean_size": 13.9}, "CCSD(T) against ωB97M-V": {"on_each_member's_sign": {"agree": 4, "disagree": 0}, "on_each_pair's_order": {"agree": 6, "disagree": 0}, "mean_difference": 8.05, "mean_absolute_difference_as_percent_of_the_mean_size": 10.5, "mean_absolute_difference_in_changes_between_members_as_percent_of_their_mean_size": 23.0}}}]}